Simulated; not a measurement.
{"title": "Selective deposition: HfCl₄ [hafnium tetrachloride] on a layer of the inhibitor hexyne [3-hexyne] on bare C54-TiSi₂(001)", "layer": {"each_molecule_binds_by": "hexyne → C₆H₉* + H*", "molecules_in_the_full_cell": 4, "molecules_per_nm2": 2.6, "note": "The layer is taken as given here, whether or not it would form and last at a process's temperature."}, "notation": "A star marks what is bound to the surface, and an inhibitor's group is written as its formula in square brackets.", "series": [{"series": "Selective deposition: HfCl₄ [hafnium tetrachloride] on a layer of hexyne [3-hexyne] on each surface", "what_changes": "the surface"}, {"series": "Selective deposition: each precursor on a layer of hexyne [3-hexyne] on bare C54-TiSi₂(001)", "what_changes": "the precursor"}, {"series": "Selective deposition: HfCl₄ [hafnium tetrachloride] on a layer of each inhibitor on bare C54-TiSi₂(001)", "what_changes": "the inhibitor"}], "method": {"slab": "The slab was cut from the bulk crystal, with 4 atomic layers. The lowest 2 are held at the bulk's places. Learned potentials proposed the layer's packing. For this record DFT relaxed all but the 48 held atoms of the slab's 160 (Ti₃₂Si₆₄C₂₄H₄₀), in a periodic cell of 12.55 by 12.62 Å at 98° (1.57 nm²) that is 27.5 Å high. Those atoms and that height are the full layer's.", "dft": "Plane-wave PAW DFT, with a cutoff of 510 eV (around which the plane waves fade out), a 2×2 mesh of k-points shifted from Γ by 0.5 and 0.5 of a step, Gaussian smearing of 0.2 eV and a dipole correction. Each gas is one molecule in a box, at the same cutoff. Structures were converged on r²SCAN+rVV10's own forces, to 0.05 eV/Å, or at worst 0.1, unless a doubt says otherwise, by our optimiser, in which a learned potential only chooses the next point. Each energy is then a single point with a search for lower electronic states, magnetic ones included. The values in optB88-vdW and rev-vdW-DF2 are such single points on r²SCAN+rVV10's structures, and not those methods' own minima or saddles.", "search": "The structures were proposed by the potential PET-MAD (PET-MAD-S 1.6, learned from r²SCAN without spin), with D3(BJ) added. For binding, the whole precursor was dropped on the layer from up to 32 starts, and the lowest were briefly annealed with the layer. A reaction's own start counts as bound too, unless the potential's way in to it has a hump that would hinder it. A lower start behind such a hump is noted, or listed as a reaction if it binds by over 1.8 eV. Each search's energies count from the lowest, in DFT, of a few forms of the layer alone, among them any lower one that it had itself made. These reactions were searched, unless a note says otherwise: the sort that is fastest on the clean face and up to two others, at the roomiest places that the layer leaves, and the likeliest of a few sorts of attack on the inhibitor. For each, the precursor was lowered into the layer from up to 32 starts, held with its bonds half made, and annealed. The lowest structures were climbed to saddles, or scanned along those bonds. Where the top was low, the precursor was also drawn back out by stages, to look for a higher point on its way in. DFT then converged the best path's top and its products, but didn't follow the path between them. A saddle has a negative curvature in DFT along the reacting bonds, and may have soft unstable motions besides. Where none was reached, the top is a structure that springs held, without the springs' energy, which can lie above or below the true saddle. Where the way in has a top too, the values are for the one whose free energy at 500 K is estimated to be higher, and each rate takes whichever is higher by its own method and temperature. A second learned potential also annealed some of the best structures, and its structure is used where DFT found that clearly lower. A lower pose or path, or another reaction altogether, may exist.", "states": "All of these are r²SCAN+rVV10's, unless a key names another method. An atom's number is its place in the cell, and a bonded neighbour is any atom within about 1.3 times the sum of the covalent radii, which at a saddle can be a mere contact. Energies count from the surface before the step, with any arriving gas far away. The dipole is the whole cell's, and is positive where its positive end is on top. The room above a site is the mean distance to the inhibitors' nearest heavy atom from points 1.5, 3 and 4.5 Å above it, each counted up to 6 Å. Positions are those of the precursor and the atoms that hold it, with the vacuum along +z.", "rates": "Rates are by transition-state theory, from each named method's energies on r²SCAN+rVV10's structures, with a value for each temperature. The spread is the range of the methods' logarithms. rev-vdW-DF2 and optB88-vdW are close kin, so their agreement shows little. Gases are ideal, with their translation, rigid rotation, symmetry number and spin. Vibrations from the clean face are r²SCAN+rVV10's harmonic ones for the same sort of state without the inhibitor, so they leave out any entropy that crowding takes. Estimated vibrations come from a rule of ours, which turns a gas's rigid motions into soft vibrations and is fitted to calculated ones, so their prefactors are only typical ones. On 919 calculated states, most of them outside that fit, it misses the free energy's thermal part by 12% on average (about 13-fold in a rate at 280 °C), and by far more with bulky ligands, so it's shifted to match a like calculated state where there is one. Every site is taken to cover 0.2 nm², to match the calculated one, to ignore its neighbours and to trap each molecule that strikes it while it's empty. Desorption follows from that by detailed balance. “At once” marks a constant over kT/h, about 10¹³ s⁻¹, where this theory fails and no spread is given. A reaction's rate is how fast an unreacted site is converted for good, if that were its only reaction. A product can fall back until its by-product leaves, or until a further step uses it up, which is assumed to take a second. Only the time that a site spends unreacted is counted, so a rate can exceed that step's. The rate includes the wait for a molecule, so it can't exceed the collisions, and methods that all reach that limit may still differ on the barrier. Tunnelling, other conformers and a weakly bound molecule's free gliding are left out, so the spread isn't the whole error. These are single steps on an ideal face, and not rates of growth."}, "known_errors": ["This method's transition states missed our check against measurements: r²SCAN+rVV10 put 18 of 19, mostly of small molecules on silicon and metals, lower against the gas than experiments do, and was off by 0.38 eV on average (76% of their mean size, or 3.7 decades in a rate at 250 °C), and rev-vdW-DF2 by 0.30 eV (59%). A second check judged r²SCAN+rVV10's mean errors by pass marks that we fixed beforehand. Its measurements are mostly of small molecules, and its desorptions mostly of weakly bound ones, near 200 K. The 55 free-energy barriers to desorption from metals were 22% off, mostly too high, which passes, but is no better than guessing one value for all (rev-vdW-DF2 was 30% off, mostly too low, and misses). Without Au and Ag r²SCAN+rVV10's error is 32%, which would miss. The 31 on bare oxides and graphite were 18% off, which passes (rev-vdW-DF2 was 29% off, and misses). The 20 prefactors of desorption were 1.5 decades off, mostly too high, which only just passes, but is no better than guessing one value for all. The 16 free-energy barriers to a first reaction on metals were 26% off, mostly too low, which misses (rev-vdW-DF2 was 26% off, mostly too low, and misses). The 14 free-energy barriers to a layer's decomposition on metals were 51% off, mostly too high, which misses, and is no better than guessing one value for all (rev-vdW-DF2 was 50% off, and misses). The worst was four times too high, in a perfect layer that left its fragments no free site, and 3 more layers gave no value. The 10 chances that a precursor reacts at a collision were 4.2 decades off, too high in 8, which misses, and is no better than guessing one value for all (rev-vdW-DF2 was 4.0 decades off, too high in 8, and misses). About half of those references are our estimates from the dose that saturates a face, whereas the calculation is for its best site. The 12 chances that H₂ or CH₄ reacts at a collision with a metal were 1.6 decades off, too high in 12, which passes (rev-vdW-DF2 was 1.0 decades off, too high in 10, and passes). The 43 full layers' densities were 27% off, which misses. On metals the outcome was right for 42 of 43 molecules that react on heating, and 18 of 27 that leave whole, which misses. Another 5 of its slowest cases hadn't ended. No rate was checked for a precursor of Mo, Ru or Hf, on a native oxide, or for any precursor on a layer.", "The layer is one packing in a small periodic cell, on an ideal slab, and a missing molecule repeats in every cell. A real layer has a range of gaps, and boundaries and dirt, and can spread aside to make room. A co-reactant can also change it, as by hydrolysing a silane's remaining ligands. So these numbers don't say whether a real film grows. No barrier in a layer has been checked against a measurement.", "Forty cases on layers were searched again, from another seed and with twice the effort. In r²SCAN+rVV10, 76 bound states moved by 0.06 eV on average (5% of the binding), and three were lower by 0.2 to 0.9 eV. 126 reactions' tops moved by 0.15 eV (13% of their mean distance from the gas's level): 12 were lower by 0.2 to 1.3 eV, and 14 higher by 0.2 to 1.0. So the fastest rate at 250 °C moved over a hundredfold on 17 of 75 faces. Both searches share their potentials and their rules for sites, and can miss the same path.", "Outside the rates, energies are electronic ones, extrapolated to no smearing, with no zero-point, thermal or entropy terms and no spin–orbit coupling. They hold for this slab and coverage, and the slab's size wasn't varied for this case.", "These are calculated steps on ideal slabs, and no forecast of whether or where a film grows, even where the methods agree. A rule that we built on such steps called 22 of 50 published cases of selective deposition rightly (44%), where always saying “no selectivity” gets 25.", "The TiSi₂(001) slab isn't in its lowest form. The values here count from the slab as it was prepared, unless they say otherwise. We didn't test whether a state has taken a lower form."], "on_the_full_layer": {"the_layer_alone": {"room_above_the_roomiest_site_Å": 3.3, "work_function_eV": 3.11, "dipole_e_Å": 0.68}, "binding": {"value": {"quantity": "adsorption energy of the whole precursor, which is negative where it binds", "eV": {"r²SCAN+rVV10": -0.45, "optB88-vdW": -0.55, "rev-vdW-DF2": -0.37}, "agreement": "The slab's 3 methods with dispersion agree on the sign, and span 0.18 eV, or 40% of r²SCAN+rVV10's value."}, "held_by": "no bond or hydrogen bond, going by distances", "shortest_distances_Å": {"its Hf to an inhibitor's H": 3.09}, "height_of_its_Hf_above_the_undisturbed_layer's_highest_heavy_atom_Å": 2.4, "bader_charge_of_the_bound_molecule_e": -0.01}, "reactions": [{"sort": "scission of its Hf–Cl bond", "equation": "HfCl₄ → HfCl₃* + Cl*", "outcome": "DFT converged a saddle. On the way in between the inhibitors, the potential found no hump that lay above both its own top of the reaction and a level 1.1 eV under the gas.", "doubts": ["Some of these results are doubtful; see the notes after them."], "values": [{"quantity": "energy of the saddle, from the layer and the gas apart", "eV": {"r²SCAN+rVV10": 0.75, "optB88-vdW": 0.78, "rev-vdW-DF2": 0.87}, "agreement": "The slab's 3 methods with dispersion agree on the sign, and span 0.12 eV, or 16% of r²SCAN+rVV10's value."}, {"quantity": "barrier, from the bound precursor to the saddle", "eV": {"r²SCAN+rVV10": 1.21, "optB88-vdW": 1.33, "rev-vdW-DF2": 1.24}, "agreement": "The slab's 3 methods with dispersion span 0.12 eV, or 10% of r²SCAN+rVV10's value."}, {"quantity": "that top less the same reaction's on the clean face, each from its own reactants apart, in its own cell and at its own best site, which needn't be the same one", "eV": {"r²SCAN+rVV10": 4.15, "optB88-vdW": 3.99, "rev-vdW-DF2": 4.09}, "agreement": "The slab's 3 methods with dispersion agree on the sign, and span 0.16 eV, or 4% of r²SCAN+rVV10's value."}, {"quantity": "reaction energy with all the products on the surface, from the layer and the gas apart", "eV": {"r²SCAN+rVV10": 0.61, "optB88-vdW": 0.66, "rev-vdW-DF2": 0.71}, "agreement": "The slab's 3 methods with dispersion agree on the sign, and span 0.10 eV, or 16% of r²SCAN+rVV10's value."}], "states": [{"state": "the reaction's top", "energy_eV": 0.75, "lengths_Å": {"Hf161–Cl162": 3.29, "Hf161–Ti79": 3.42, "Cl162–Ti77": 2.48}, "height_of_its_Hf_above_the_undisturbed_layer's_highest_heavy_atom_Å": -1.1, "other_changes_among_the_surface's_own_bonds": "Si82–H144 formed", "bonded_neighbours_Å": {"Ti77": "Cl162 2.48, 8 Si at 2.56 to 3.15, C115 2.57", "Ti79": "H107 2.01, C100 2.24, C101 2.60, 8 Si at 2.58 to 2.79", "Hf161": "H128 1.95, H107 2.20, Cl164 2.38, Cl163 2.39, Cl165 2.39, Si93 2.79, Si83 2.87", "Cl162": "Ti77 2.48"}, "bader_charges_e": {"Ti77": 1.4, "Ti79": 1.29, "Hf161": 2.1, "Cl162": -0.67}, "work_function_eV": 3.93, "dipole_e_Å": -0.04}, {"state": "the products on the surface", "energy_eV": 0.61, "lengths_Å": {"Hf161–Cl162": 4.31, "Hf161–Ti79": 3.35, "Cl162–Ti77": 2.38}, "height_of_its_Hf_above_the_undisturbed_layer's_highest_heavy_atom_Å": -1.2, "other_changes_among_the_surface's_own_bonds": "Si82–H144 formed", "bonded_neighbours_Å": {"Ti77": "H128 2.05, Cl162 2.38, C115 2.56, 8 Si at 2.64 to 3.11", "Ti79": "H107 1.98, C100 2.24, C101 2.56, 8 Si at 2.60 to 2.80", "Hf161": "H107 2.25, H128 2.34, Cl163 2.37, Cl164 2.38, Cl165 2.39, Si93 2.66, Si83 2.75", "Cl162": "Ti77 2.38"}, "bader_charges_e": {"Ti77": 1.45, "Ti79": 1.31, "Hf161": 1.99, "Cl162": -0.63}, "work_function_eV": 3.87, "dipole_e_Å": 0.01}], "positions_Å": {"the reaction's top": "Ti73 0.40 2.29 12.56; Ti77 4.84 3.92 12.62; Ti79 1.43 7.06 12.48; Si83 -0.33 4.89 12.52; Si93 2.24 4.58 12.31; H107 1.79 6.74 14.43; H128 2.65 4.09 13.70; Hf161 1.24 4.66 14.92; Cl162 4.51 4.92 14.86; Cl163 1.60 2.30 14.89; Cl164 -0.92 4.46 15.90; Cl165 2.13 5.16 17.08"}, "notes_on_the_results": {"doubts": ["Its saddle wasn't followed down to the reactants and the products.", "Bonds that the equation doesn't show have changed in the reaction's top (Si94–H144 parted), and its energy includes that.", "Bonds that the equation doesn't show have changed in the products on the surface (Si94–H144 parted), and its energy includes that."]}}], "not_searched": ["No attack on the inhibitor was searched, since none of the usual sorts suits it and this precursor."], "rates": {"celsius": [150, 250, 350], "gas_pressure_Pa": 10, "log10_collisions_with_a_site_per_second": [4.2, 4.1, 4.1], "the_whole_molecule": {"vibrations": "estimated", "entropy_of_adsorption_J_per_mol_K_at_250_C_and_1_bar": -164, "desorption": {"log10_rate_constant_per_second": {"r²SCAN+rVV10": [12.4, "at once", "at once"], "rev-vdW-DF2": ["at once", "at once", "at once"], "optB88-vdW": [11.2, 12.3, 12.9]}}, "log10_share_of_sites_taken_if_it_did_not_react": {"r²SCAN+rVV10": [-8.2, -9.1, -9.6], "rev-vdW-DF2": [-9.2, -9.9, -10.3], "optB88-vdW": [-7.1, -8.2, -8.9], "spread": [2.1, 1.7, 1.4]}}, "reactions": [{"equation": "HfCl₄ → HfCl₃* + Cl*", "note": "By r²SCAN+rVV10 at 150 °C its product mostly falls back, so its rate rests on the assumed further step, and would be higher if that is quicker.", "vibrations": "from the clean face and estimated", "over_its_transition_state_from_the_bound_molecule": {"log10_prefactor_per_second_at_250_C": 11.9, "arrhenius_activation_energy_eV_at_250_C": {"r²SCAN+rVV10": 1.25, "rev-vdW-DF2": 1.29, "optB88-vdW": 1.37}, "log10_rate_constant_per_second": {"r²SCAN+rVV10": [-3.0, -0.1, 1.8], "rev-vdW-DF2": [-3.4, -0.5, 1.5], "optB88-vdW": [-4.4, -1.3, 0.8], "spread": [1.4, 1.2, 1.0]}}, "log10_reverse_rate_constant_per_second": {"r²SCAN+rVV10": [10.8, 11.3, 11.6], "rev-vdW-DF2": [10.7, 11.1, 11.5], "optB88-vdW": [11.2, 11.5, 11.8], "spread": [0.5, 0.4, 0.3]}, "log10_rate_of_first_reaching_its_product_per_site_per_second": {"r²SCAN+rVV10": [-11.2, -9.2, -7.8], "rev-vdW-DF2": [-12.6, -10.4, -8.8], "optB88-vdW": [-11.5, -9.5, -8.0], "spread": [1.4, 1.2, 1.0]}, "log10_rate_per_site_per_second": {"r²SCAN+rVV10": [-22.1, -20.5, -19.4], "rev-vdW-DF2": [-23.3, -21.5, -20.3], "optB88-vdW": [-22.7, -21.0, -19.8], "spread": [1.2, 1.0, 0.9]}}]}}, "on_the_layer_with_one_molecule_missing": {"the_layer_alone": {"room_above_the_roomiest_site_Å": 4.7, "work_function_eV": 3.22, "dipole_e_Å": 0.57}, "binding": {"value": {"quantity": "adsorption energy of the whole precursor, which is negative where it binds", "eV": {"r²SCAN+rVV10": -3.29, "optB88-vdW": -3.13, "rev-vdW-DF2": -3.07}, "agreement": "The slab's 3 methods with dispersion agree on the sign, and span 0.22 eV, or 7% of r²SCAN+rVV10's value."}, "held_by": "bonding of its Hf to the face's Si and bonding of its Cl to the face's Ti", "shortest_distances_Å": {"its Cl to the face's Ti": 2.42, "its Hf to the face's Si": 2.73}, "height_of_its_Hf_above_the_undisturbed_layer's_highest_heavy_atom_Å": -1.2, "bader_charge_of_the_bound_molecule_e": -0.62}, "reactions": [{"sort": "scission of its Hf–Cl bond", "equation": "HfCl₄ → HfCl₃* + Cl*"}], "not_searched": ["No further reaction was searched, since in the learned potential the precursor reacts freely with the face itself."], "rates": {"celsius": [150, 250, 350], "gas_pressure_Pa": 10, "log10_collisions_with_a_site_per_second": [4.2, 4.1, 4.1], "the_whole_molecule": {"vibrations": "estimated", "entropy_of_adsorption_J_per_mol_K_at_250_C_and_1_bar": -187, "desorption": {"log10_prefactor_per_second_at_250_C": 17.6, "arrhenius_activation_energy_eV_at_250_C": {"r²SCAN+rVV10": 3.22, "rev-vdW-DF2": 3.0, "optB88-vdW": 3.06}, "log10_rate_constant_per_second": {"r²SCAN+rVV10": [-20.8, -13.4, -8.4], "rev-vdW-DF2": [-18.1, -11.2, -6.6], "optB88-vdW": [-18.8, -11.9, -7.1], "spread": [2.7, 2.2, 1.8]}}, "log10_share_of_sites_taken_if_it_did_not_react": {"r²SCAN+rVV10": [0.0, 0.0, 0.0], "rev-vdW-DF2": [0.0, 0.0, 0.0], "optB88-vdW": [0.0, 0.0, 0.0], "spread": [0.0, 0.0, 0.0]}}, "reactions": [{"equation": "HfCl₄ → HfCl₃* + Cl*"}]}}, "notes_on_the_results": {"doubts": ["This four-layer slab takes a slight (2×1) distortion, which is calculated and not a measured one."]}, "run_times": ["annealing of the layer with the learned potential PET-MAD and D3(BJ), 2 runs (144 to 160 atoms): 471 to 654 s each on 16 vCPUs (AMD EPYC).", "search for the precursor's poses on the layer with the learned potential PET-MAD and D3(BJ), 2 runs (149 to 165 atoms): 505 to 651 s each on 16 vCPUs (Intel Xeon).", "search for the precursor's reaction in the layer with the learned potential PET-MAD and D3(BJ), 2 runs (149 to 165 atoms): 1,801 to 1,992 s each on 16 vCPUs (Intel Xeon).", "r²SCAN+rVV10 relaxation of a molecule in the DFT code, with the learned potential PET-MAD choosing the steps (5 atoms): 25 s on 8 vCPUs (AMD EPYC).", "r²SCAN+rVV10 single point of a molecule in the DFT code, with a search for lower electronic states (5 atoms): 30 s on 8 vCPUs (AMD EPYC).", "r²SCAN+rVV10 relaxation, with the learned potential PET-MAD choosing the steps, 7 runs (144 to 165 atoms): 61 to 431 s each on 16 vCPUs (AMD EPYC, Intel Xeon).", "anneals by molecular dynamics, and relaxations with a learned potential, and not DFT, 6 runs (149 to 165 atoms): 132 to 226 s each on one shared H100.", "r²SCAN+rVV10 single point, with a search for lower electronic states, 8 runs (144 to 165 atoms): 682 to 2,613 s each on 16 vCPUs (AMD EPYC, Intel Xeon).", "r²SCAN+rVV10 search for a saddle in the DFT code, with the learned potential PET-MAD choosing the steps, 2 runs (149 to 165 atoms): 629 to 650 s each on 16 vCPUs (AMD EPYC).", "rev-vdW-DF2 single point, with a search for lower electronic states, 8 runs (144 to 165 atoms): 298 to 878 s each on 16 vCPUs (AMD EPYC, Intel Xeon).", "optB88-vdW single point, with a search for lower electronic states, 8 runs (144 to 165 atoms): 277 to 599 s each on 16 vCPUs (AMD EPYC, Intel Xeon).", "rev-vdW-DF2 single point of a molecule in the DFT code, with a search for lower electronic states (5 atoms): 24 s on 8 vCPUs (AMD EPYC).", "optB88-vdW single point of a molecule in the DFT code, with a search for lower electronic states (5 atoms): 24 s on 8 vCPUs (AMD EPYC)."]}